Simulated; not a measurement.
{"formula": "LaAuInGa2", "space_group": "Imm2", "property": "Bader charges", "method": {"name": "r²SCAN, with Bader's analysis of the density", "program": "our DFT code", "known_error": "In our tests on over 100 crystals, our DFT code's and VASP's mean charges of an element differed by 0.01 e in the median, and by about 0.3 e at most, in perchlorates, where our DFT code's match a calculation with all the electrons."}, "notes": ["Sites are numbered by element in the order of the structure's list, and are given only where an element's atoms differ by 0.05 e or more.", "A Bader charge is not an oxidation state: in a salt it's usually smaller, and in an alloy it also counts how the atoms share the space.", "Our own script averages the atoms' charges, and gives any maximum of the density on a bond between two like atoms of a non-metal or metalloid to those atoms.", "Electrons between the atoms, as in an electride, count as an atom's unless the density has a maximum there.", "The values leave out spin–orbit coupling."], "structure": {"cell": {"a": 4.38, "b": 4.491, "c": 11.256}, "sites": [["La", "2a", 0, 0, 0], ["Au", "2a", 0, 0, 0.37], ["In", "2b", 0, 0.5, 0.2371], ["Ga", "2a", 0, 0, 0.5909], ["Ga", "2b", 0, 0.5, 0.7369]], "relaxed_in": "r²SCAN", "starting_structure": "a calculated one from the Alexandria database"}, "values": {"mean_charges_e": {"La": 1.54, "Au": -1.31, "In": 0.13, "Ga": -0.18}, "charges_of_unlike_sites_e": {"Ga1": -0.33, "Ga2": -0.03}, "mean_basin_volumes_Å3": {"La": 23.6, "Au": 26.8, "In": 21.5, "Ga": 19.4}}, "ground_state": {"method": "r²SCAN", "program": "our DFT code", "energy_above_hull_meV_per_atom": 12, "magnetic_order": "none"}, "run_times": {"this_property": ["Our DFT code, r²SCAN single point with Bader charges (5 atoms, 864 k-points): 39 s on 4 vCPUs (AMD EPYC)."]}}